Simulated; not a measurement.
{"formula": "RbMnZrF7", "space_group": "Cmcm", "property": "altermagnetism and spin splitting", "method": {"name": "r²SCAN+U (U = 1.7 eV on Mn)", "program": "dft", "known_error": "Its classing of a given order agreed with a second analysis for all 137 antiferromagnets in our tests, so it is as sure as the calculated order and structure."}, "notes": ["These values belong to the calculated collinear order, which may well not be the real one, and another order would have others.", "In the calculated order, spins are opposed in half of the Mn–Mn pairs at 5.48 Å and in half at 5.91 Å. The real crystal's pattern can be another.", "The remaining notes are on the crystal's structure and ground state.", "A measured crystal that otherwise matches it is reported with a distortion to a lower symmetry, which the calculated one lacks.", "In our tests on five chlorides and bromides, the gap in r²SCAN with a U was up to 1.5 eV too narrow. We have tested no fluoride, whose gap may be several eV too narrow.", "r²SCAN+U can choose the wrong magnetic order, or give one to a crystal that really has none."], "caution": "The crystal's structure or ground state is in some doubt; see the notes after the results.", "structure": {"cell": {"a": 6.669, "b": 10.957, "c": 8.31}, "sites": [["Rb", "4a", 0, 0, 0], ["Mn", "4c", 0, 0.3083, 0.25], ["Zr", "4c", 0, 0.6917, 0.25], ["F", "4c", 0, 0.505, 0.25], ["F", "8f", 0, 0.2983, 0.5061], ["F", "8g", 0.1829, 0.8487, 0.25], ["F", "8g", 0.1984, 0.1419, 0.25]], "relaxed_in": "r²SCAN+U (U = 1.7 eV on Mn)", "starting_structure": "a measured one from the Crystallography Open Database"}, "values": {"is_altermagnet": false, "largest_spin_moment_within_a_sphere_μB": 4.3}, "ground_state": {"method": "r²SCAN+U", "program": "dft", "energy_above_hull_meV_per_atom": 0, "magnetic_order": "antiferromagnetic", "kind_of_order_is_decided_in_this_method": false}, "notes_on_the_results": {"notes": ["It isn't an altermagnet, since a translation takes one spin's atoms to the other's, which makes the two spins' bands the same at every k-point. None of the orders that were searched is one.", "The remaining notes are on the crystal's structure and ground state.", "The crystal's relaxation began in space group P2_1/m with 20 atoms in the primitive cell, and ended within 0.03 Å of the higher symmetry of space group Cmcm.", "The magnetic order is undecided, since the lowest states are too close to rank with confidence.", "The gap depends on the order: in r²SCAN+U and on the same k-points, another state, with a net moment of 5.0 μB per formula unit, has a gap that is 0.28 eV narrower."]}}